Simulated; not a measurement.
{"formula": "Bi2Sn2Te5", "space_group": "P-3m1", "property": "lattice thermal conductivity", "of": {"temperature_K": 300}, "method": {"name": "the phonons' Boltzmann equation with three-phonon, four-phonon and isotope scattering but none by electrons, and wave-like tunnelling between branches, on forces from r²SCAN+rVV10", "program": "The DFT code, phono3py 4.13 and FourPhonon 1.3, with our own scripts for the force constants", "known_error": "In our test of r²SCAN+rVV10 near 300 K on 14 crystals of layers or chains, and none of molecules, it was typically a factor of 1.4 from the measured value, and mostly too high. None of those was a metal or a magnet, or held hydrogen."}, "notes": ["The crystal is taken as perfectly ordered, and any mixing of its elements on one kind of site, as in a solid solution, would usually lower the conductivity, and greatly if their masses differ widely.", "The conductivity is a mean over directions, for the perfect lattice as it is at 0 K, whether or not that survives to this temperature.", "The force constants were fitted to the forces in 100 randomly displaced supercells, without the long-range forces of Born charges, which need a gap.", "Across weak bonds the value is the least sure: in three layered crystals, other random supercells moved it by 11 to 24%, and the ratio of the best direction to the worst by up to 37%.", "The strongest bonds set the cubic forces' share, which says little of a loosely held atom.", "The carriers' medians are weighted by the heat that each mode carries, and that of the free path needn't be the product of the other two. These medians follow whichever modes still carry the heat, so more scattering can raise them.", "The carriers' speed along a direction is only its part that way, and the figures that name no direction are of the mean.", "Branches are counted from the lowest at each wavevector.", "The phonons' mesh has 867 wavevectors, and a listed mode's share of the heat is that of all its equivalent wavevectors together. The modes nearest Γ also stand for the longer waves that the mesh misses, so their shares, and those of the lowest frequencies, depend on the mesh.", "Tunnelling between branches is in the conductivity, and is left out of the shares of the heat and of the medians.", "An element's sites are numbered in the order in which the structure lists them.", "The heat capacity and the diffusivity too are the vibrations' alone.", "The supercells' electrons are smeared by 0.2 eV, which weakens any anomaly that comes from the Fermi surface.", "Wavevectors q are in the reciprocal axes of the conventional cell.", "The vibrations are calculated without spin–orbit coupling, which can shift them with such heavy atoms."], "caution": "The crystal's structure or ground state is in some doubt; see the notes after the results.", "values": {"conductivity_W_per_m_K": 1.4, "conductivity_by_axis_W_per_m_K": {"a": 1.8, "b": 1.8, "c": 0.66}, "isotopically_pure_conductivity_W_per_m_K": 1.5, "conductivity_in_100_nm_grains_W_per_m_K": 1.2, "conductivity_by_axis_within_one_100_nm_grain_W_per_m_K": {"a": 1.6, "b": 1.6, "c": 0.53}, "frequency_below_which_heat_is_carried_in_100_nm_grains_cm-1": {"50%": 40, "90%": 66}, "percent_of_heat_by_the_lowest_three_branches_in_100_nm_grains": 40, "lattice_thermal_diffusivity_mm2_per_s": 1.2, "isochoric_heat_capacity_MJ_per_m3_K": 1.2, "heat_carriers": {"median_free_path_nm": 13, "median_speed_km_per_s": 1.1, "median_lifetime_ps": 12, "percent_of_heat_capacity_that_carries_half_the_heat": 4.6}, "heat_carriers_along_the_best_direction": {"median_speed_km_per_s": 0.91, "median_lifetime_ps": 11, "percent_of_heat_capacity_that_carries_half_the_heat": 3.1}, "heat_carriers_along_the_worst_direction": {"median_speed_km_per_s": 0.72, "median_lifetime_ps": 14, "percent_of_heat_capacity_that_carries_half_the_heat": 0.92}, "frequency_below_which_heat_is_carried_cm-1": {"50%": 38, "90%": 63}, "percent_of_heat_by_frequency_cm-1": {"0 to 20": 20, "20 to 40": 35, "40 to 60": 34, "60 to 80": 5, "80 to 100": 1, "100 to 120": 2, "over 120": 4}, "percent_of_heat_by_branch": {"1": 17, "2": 14, "3": 14, "4": 8, "5": 9, "6": 8, "7 to 27": 31}, "modes_that_carry_the_most_heat": [{"branch": 3, "at": "q = (1/17, 0, 0)", "equivalent_wavevectors": 6, "frequency_cm-1": 15, "speed_km_per_s": 2.7, "lifetime_ps": 36, "percent_of_heat": 3.0}, {"branch": 1, "at": "q = (1/17, 0, 0)", "equivalent_wavevectors": 6, "frequency_cm-1": 8, "speed_km_per_s": 1.7, "lifetime_ps": 56, "percent_of_heat": 1.8}, {"branch": 2, "at": "q = (1/17, 0, 0)", "equivalent_wavevectors": 6, "frequency_cm-1": 8, "speed_km_per_s": 1.8, "lifetime_ps": 42, "percent_of_heat": 1.6}, {"branch": 6, "at": "q = (1/17, 1/17, 1/3)", "equivalent_wavevectors": 12, "frequency_cm-1": 34, "speed_km_per_s": 2.5, "lifetime_ps": 13, "percent_of_heat": 1.5}, {"branch": 7, "at": "q = (2/17, 1/17, 0)", "equivalent_wavevectors": 12, "frequency_cm-1": 41, "speed_km_per_s": 2.4, "lifetime_ps": 14, "percent_of_heat": 1.4}, {"branch": 1, "at": "q = (1/17, 0, 1/3)", "equivalent_wavevectors": 6, "frequency_cm-1": 9, "speed_km_per_s": 1.4, "lifetime_ps": 55, "percent_of_heat": 1.3}, {"branch": 2, "at": "q = (1/17, 1/17, 1/3)", "equivalent_wavevectors": 12, "frequency_cm-1": 15, "speed_km_per_s": 1.9, "lifetime_ps": 19, "percent_of_heat": 1.2}, {"branch": 2, "at": "q = (0, 1/17, 1/3)", "equivalent_wavevectors": 6, "frequency_cm-1": 10, "speed_km_per_s": 1.3, "lifetime_ps": 54, "percent_of_heat": 1.1}], "heat_capacity_weighted_anharmonic_linewidth_percent_of_frequency": 1.8, "cubic_forces_at_classical_thermal_displacements_percent_of_harmonic": 22, "four_phonon_percent_of_heat_carrying_phonons_scattering": 15, "tunnelling_percent_of_conductivity": 6}, "structure": {"cell": {"a": 4.399, "c": 18.204}, "sites": [["Bi", "2d", "1/3", "2/3", 0.1115], ["Sn", "2c", 0, 0, 0.334], ["Te", "1a", 0, 0, 0], ["Te", "2d", "1/3", "2/3", 0.4183], ["Te", "2d", "1/3", "2/3", 0.7936]], "relaxed_in": "r²SCAN+rVV10", "starting_structure": "a calculated one from the Alexandria database"}, "ground_state": {"method": "r²SCAN+rVV10", "program": "dft", "energy_above_hull_meV_per_atom": 27, "magnetic_order": "none"}, "notes_on_the_results": {"notes": ["In r²SCAN+rVV10 the crystal has no gap, or one of under 0.1 eV. Heat that electrons carry, which is most of a good metal's, is left out, and so is their scattering of phonons. In our test, InAs, InSb and black phosphorus, whose calculated gaps are under 0.1 eV, came within 13% of their measured conductivities. Cu, TiC and θ-TaN came within 15% of the lattice's part in published calculations that have that scattering, but W was 4 times as high. Al was about 2 to 3.5 times as high as published even without it. TiN, HfN, TaC and NbC, which were checked for their high values, were 4 to 9 times as high as published lattice parts.", "The conductivity would be 19% higher without four-phonon scattering, and 5% lower in the relaxation-time approximation.", "Our own correction for the longest sound waves, which phono3py's mesh samples poorly, gives 5% of the conductivity.", "The grains' walls are taken to scatter every phonon. The conductivity in grains includes 0.09 W/(m K) of tunnelling, which was calculated again with the walls' scattering added to the modes' widths. The values by axis within one grain include tunnelling.", "Tunnelling isn't calculated again for the mean values without four-phonon scattering and with one isotope of each element, but is held at 0.09 W/(m K).", "By the fitted force constants, the lowest optical mode at Γ is 29 cm⁻¹, moving the atoms mostly perpendicular to c, with 45% of its kinetic energy on Te (33% on Te2 and 12% on Te3), 37% on Sn and 18% on Bi; and the lowest mode of the waves that double the cell, at A, is 11 cm⁻¹, moving the atoms mostly perpendicular to c, with 46% of its kinetic energy on Bi and 44% on Te (23% on Te3 and 12% on Te1). Under 40 cm⁻¹ the fit can be off by tens of cm⁻¹, and can hide a weak instability. A mode can be low because its atoms are heavy, so these shares needn't show which atom is held most loosely.", "A separate calculation of its harmonic spectrum, by frozen waves, found no imaginary mode at its own wavevectors.", "The remaining notes are on the crystal's structure and ground state.", "Another structure of this formula, one from OQMD in space group P-3m1 too but with its atoms arranged differently, lies 24 meV per atom below the crystal.", "The ground state's bands, in r²SCAN+rVV10, touch or overlap only slightly, and that functional can close a real gap."]}, "run_times": {"this_property": ["Drawing of randomly displaced supercells: 1 s on 4 vCPUs (AMD EPYC).", "r²SCAN+rVV10 single point, 104 runs: from 14 s (27 atoms, 32 k-points) to 95 s (45 atoms, 24 k-points) on 16 vCPUs, summing to 77 min.", "phono3py and FourPhonon, phonon Boltzmann transport with three-phonon scattering and randomly sampled four-phonon processes, after a fit of force constants to given forces (9 atoms, 867 three-phonon q-points): 2.3 min on 16 vCPUs (Intel Xeon).", "Together these used 21 vCPU-hours."]}}